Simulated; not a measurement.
{"series": "The residual resistivity of HfN (rock salt) with O on sites of N", "what_changes": "their number", "about": "These values are gathered from the members' own records, and the series may have further members that aren't given here. A pair of members is compared in the methods that have both. The methods disagree on it if two put it in opposite orders, each by more than any stated margin, and it's otherwise too close to tell if one is within that margin. Signs are counted likewise. A percentage is null where the mean size is within the margin. Agreement between methods doesn't show that they're right.", "quantities": [{"quantity": "the residual resistivity, in µΩ·cm", "methods_and_checks": ["The Kubo–Greenwood formula on plane-wave DFT in VASP, with our own extrapolation from an added scattering rate η to none, in three random supercells of about 200 sites, with their atoms at rest after relaxations by a learned potential and then PBEsol. The cells' scatter leaves a value unsure by several per cent or more, in all the methods alike, so close members' order is unsure. We didn't calculate whether a crystal would hold so much disorder. We compared about 680 of our results with about 3 defects for each 100 sites, in PBEsol, with the dilute limit by another method and program, which they needn't match exactly. In hosts with ample carriers, about 530 defects with no spin gave a median of 0.99 times that limit, with four fifths between 0.78 and 1.22 times, and all between 0.3 and 2.5. Another 70 weak scatterers, whose limit is under 5 µΩ·cm, gave 0.8 to 2.3 times, and 34 that were run with spin 0.2 to 1.9. In semimetals and other hosts with few carriers, 46 gave 0.1 to 3.3 times. That leaves out the cases that we call unresolved and ten whose guests lay in another place, and no larger amount was compared. The functionals share these errors, so their spread is no bound on them. This method narrowly passed its lab check on crystals. r²SCAN (or PBEsol, for three with moments) was off by a factor of 1.32 on average, where our limit for passing is 1.35, against the measured residual resistivities of 21 crystals with 2 to 26% of vacancies or solutes. It gave 0.6 to 1.3 times the measured value, but 3.5 times for one nitride whose perfect crystal is unstable. It put in the right order all ten pairs that differ only in amount, and whose measured values differ by over 20%. None had interstitials or exchanged atoms, and none was of NiAl, TiN, Ru, Mo, Rh or Ir."], "members": [{"member": "2.9 for each 100 of all its sites, which is 6% of its N sites", "note": "In LDA a higher range of η moves the value by over 20%.", "r²SCAN": 9.1, "PBEsol": 8.5, "LDA": 8.4}, {"member": "5.8 for each 100 of all its sites, which is 12% of its N sites", "r²SCAN": 13.8, "PBEsol": 12.7, "LDA": 12.7}, {"member": "12.0 for each 100 of all its sites, which is 24% of its N sites", "r²SCAN": 25.5, "PBEsol": 23.1, "LDA": 22.8}], "agreement": {"margin": 2.0, "all methods": {"on_each_member's_sign": {"agree": 3, "disagree": 0}, "on_each_pair's_order": {"agree": 3, "disagree": 0}}, "PBEsol against r²SCAN": {"on_each_member's_sign": {"agree": 3, "disagree": 0}, "on_each_pair's_order": {"agree": 3, "disagree": 0}, "mean_difference": -1.37, "mean_absolute_difference_as_percent_of_the_mean_size": 8.5, "mean_absolute_difference_in_changes_between_members_as_percent_of_their_mean_size": 11.0}, "LDA against r²SCAN": {"on_each_member's_sign": {"agree": 3, "disagree": 0}, "on_each_pair's_order": {"agree": 3, "disagree": 0}, "mean_difference": -1.5, "mean_absolute_difference_as_percent_of_the_mean_size": 9.3, "mean_absolute_difference_in_changes_between_members_as_percent_of_their_mean_size": 12.2}}}]}